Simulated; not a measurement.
{"series": "Capture at the (+1/0) level of O_As in zinc-blende GaAs, alone and with a neighbouring defect", "what_changes": "the neighbour", "about": "These values are gathered from the members' own records, and the series may have further members that aren't given here. A pair of members is compared in the methods that have both. The methods disagree on it if two put it in opposite orders, each by more than any stated margin, and it's otherwise too close to tell if one is within that margin. Signs are counted likewise. A percentage is null where the mean size is within the margin. Agreement between methods doesn't show that they're right.", "quantities": [{"quantity": "the level above the valence band, in eV", "methods_and_checks": ["DFT, in supercells of 120 to 224 sites, with the screened hybrid HSE06, r²SCAN with 1/ε∞ of exact exchange (DD-r²SCAN), the middle-range hybrid HISS and plain r²SCAN. Each has its own band edges and its own curves, along the line between the two charges' minima. A small v is a vacancy. HSE06's levels passed their lab check, missing 55 measured ones, mostly in Si, Ge and GaN, by 0.13 eV on average (10% of the gap), while HISS's and r²SCAN's failed it. HSE06's differences within a host missed by 0.14 eV, nearly their own mean size, its only three in oxides were about 0.4 eV too shallow, and no gate oxide or silicon nitride was checked."], "members": [{"member": "O_As", "note": "0 is never the stable charge.", "HSE06": 1.04, "DD-r²SCAN": 0.98, "HISS": 1.25, "r²SCAN": 0.76}, {"member": "O_As–v_As", "note": "+1 is never the stable charge. Its own record has further notes.", "HSE06": 0.35}, {"member": "B_Ga–O_As", "note": "0 is never the stable charge. Its own record has further notes. In B_Ga–O_As(+1), O has left its site. In B_Ga–O_As(0), O has left its site.", "HSE06": 1.01, "DD-r²SCAN": 0.93, "r²SCAN": 0.69}, {"member": "N_As–O_As", "note": "0 is never the stable charge.", "HSE06": 0.92, "DD-r²SCAN": 0.85, "HISS": 1.11, "r²SCAN": 0.64}, {"member": "O_As–Si_Ga", "note": "+1 is never the stable charge. Its own record has further notes. In O_As–Si_Ga(0), O has left its site.", "HISS": 0.64}, {"member": "Ga_As–O_As", "note": "Its own record has further notes.", "r²SCAN": 0.13}, {"member": "O_As–Se_As", "note": "+1 is never the stable charge. Its own record has further notes. It's outside the gap in r²SCAN.", "HSE06": 0.04, "DD-r²SCAN": 0.03}, {"member": "O_As–Sn_Ga", "note": "+1 is never the stable charge. It's outside the gap in r²SCAN.", "r²SCAN": 0.0}, {"member": "O_As–Te_As", "note": "+1 is never the stable charge. Its own record has further notes. It's outside the gap in r²SCAN.", "HSE06": 0.09, "DD-r²SCAN": 0.08}]}, {"quantity": "the mean of the two charges' relaxation energies, in eV", "methods_and_checks": ["DFT, in supercells of 120 to 224 sites, with the screened hybrid HSE06, r²SCAN with 1/ε∞ of exact exchange (DD-r²SCAN), the middle-range hybrid HISS and plain r²SCAN. Each has its own band edges and its own curves, along the line between the two charges' minima. A small v is a vacancy. These missed their lab check: 20 in HSE06, mostly in GaN, were too large by 0.17 eV on average (53% of their mean), as an offset and not a factor, though changes within a host were good to 28%."], "members": [{"member": "O_As", "note": "0 is never the stable charge."}, {"member": "O_As–v_As", "note": "+1 is never the stable charge. Its own record has further notes. HSE06's, DD-r²SCAN's, HISS's and r²SCAN's rest on an extended curve."}, {"member": "B_Ga–O_As", "note": "0 is never the stable charge. Its own record has further notes. In B_Ga–O_As(+1), O has left its site. In B_Ga–O_As(0), O has left its site."}, {"member": "N_As–O_As", "note": "0 is never the stable charge. HSE06's, DD-r²SCAN's, HISS's and r²SCAN's rest on an extended curve."}, {"member": "O_As–Si_Ga", "note": "+1 is never the stable charge. Its own record has further notes. In O_As–Si_Ga(0), O has left its site. HSE06's, DD-r²SCAN's, HISS's and r²SCAN's rest on an extended curve."}, {"member": "Ga_As–O_As", "note": "Its own record has further notes."}, {"member": "O_As–Se_As", "note": "+1 is never the stable charge. Its own record has further notes. HSE06's, DD-r²SCAN's, HISS's and r²SCAN's rest on an extended curve."}, {"member": "O_As–Sn_Ga", "note": "+1 is never the stable charge. HSE06's, DD-r²SCAN's and r²SCAN's rest on an extended curve."}, {"member": "O_As–Te_As", "note": "+1 is never the stable charge. Its own record has further notes. HSE06's, DD-r²SCAN's, HISS's and r²SCAN's rest on an extended curve."}]}, {"quantity": "the classical barrier to capturing an electron, in eV, where the level is in the gap and the curves give one under 2.5", "methods_and_checks": ["DFT, in supercells of 120 to 224 sites, with the screened hybrid HSE06, r²SCAN with 1/ε∞ of exact exchange (DD-r²SCAN), the middle-range hybrid HISS and plain r²SCAN. Each has its own band edges and its own curves, along the line between the two charges' minima. A small v is a vacancy. These missed their lab check: half of 16 in HSE06 were 0.12 to 2.3 eV where the measured activation energy is under 0.09, so a high one doesn't show that the real capture is slow."], "members": [{"member": "O_As", "note": "0 is never the stable charge.", "HSE06": 0.0, "DD-r²SCAN": 0.01, "HISS": 0.05, "r²SCAN": 0.01}, {"member": "O_As–v_As", "note": "+1 is never the stable charge. Its own record has further notes. HSE06's is not found, as the level stops moving."}, {"member": "B_Ga–O_As", "note": "0 is never the stable charge. Its own record has further notes. In B_Ga–O_As(+1), O has left its site. In B_Ga–O_As(0), O has left its site.", "HSE06": 0.0, "DD-r²SCAN": 0.0, "r²SCAN": 0.02}, {"member": "N_As–O_As", "note": "0 is never the stable charge. HSE06's, DD-r²SCAN's, HISS's and r²SCAN's rest on an extended curve.", "HSE06": 0.0, "DD-r²SCAN": 0.0, "HISS": 0.0, "r²SCAN": 0.01}, {"member": "O_As–Si_Ga", "note": "+1 is never the stable charge. Its own record has further notes. In O_As–Si_Ga(0), O has left its site.", "HSE06": 0.02, "DD-r²SCAN": 0.02, "HISS": 0.05, "r²SCAN": 0.0}, {"member": "Ga_As–O_As", "note": "Its own record has further notes. HSE06's rests on an extended curve."}, {"member": "O_As–Se_As", "note": "+1 is never the stable charge. Its own record has further notes. HSE06's rests on an extended curve."}, {"member": "O_As–Sn_Ga", "note": "+1 is never the stable charge. HSE06's and DD-r²SCAN's rest on an extended curve."}, {"member": "O_As–Te_As", "note": "+1 is never the stable charge. Its own record has further notes."}]}, {"quantity": "the classical barrier to capturing a hole, in eV, where the level is in the gap and the curves give one under 2.5", "methods_and_checks": ["DFT, in supercells of 120 to 224 sites, with the screened hybrid HSE06, r²SCAN with 1/ε∞ of exact exchange (DD-r²SCAN), the middle-range hybrid HISS and plain r²SCAN. Each has its own band edges and its own curves, along the line between the two charges' minima. A small v is a vacancy. These missed their lab check: half of 16 in HSE06 were 0.12 to 2.3 eV where the measured activation energy is under 0.09, so a high one doesn't show that the real capture is slow."], "members": [{"member": "O_As", "note": "0 is never the stable charge. DD-r²SCAN's and r²SCAN's rest on an extended curve."}, {"member": "O_As–v_As", "note": "+1 is never the stable charge. Its own record has further notes. HSE06's, DD-r²SCAN's, HISS's and r²SCAN's rest on an extended curve.", "HSE06": 0.01, "DD-r²SCAN": 0.01, "HISS": 0.0, "r²SCAN": 0.05}, {"member": "B_Ga–O_As", "note": "0 is never the stable charge. Its own record has further notes. In B_Ga–O_As(+1), O has left its site. In B_Ga–O_As(0), O has left its site. HSE06's, DD-r²SCAN's and r²SCAN's rest on an extended curve.", "HSE06": 0.05, "DD-r²SCAN": 0.05, "r²SCAN": 0.01}, {"member": "N_As–O_As", "note": "0 is never the stable charge. DD-r²SCAN's and r²SCAN's rest on an extended curve.", "HSE06": 0.07, "DD-r²SCAN": 0.05, "r²SCAN": 0.01}, {"member": "O_As–Si_Ga", "note": "+1 is never the stable charge. Its own record has further notes. In O_As–Si_Ga(0), O has left its site. HSE06's and DD-r²SCAN's rest on an extended curve.", "DD-r²SCAN": 0.09, "HISS": 0.06}, {"member": "Ga_As–O_As", "note": "Its own record has further notes. HSE06's, DD-r²SCAN's and r²SCAN's rest on an extended curve.", "HSE06": 0.03, "DD-r²SCAN": 0.03, "r²SCAN": 0.0}, {"member": "O_As–Se_As", "note": "+1 is never the stable charge. Its own record has further notes. HSE06's and DD-r²SCAN's rest on an extended curve.", "HISS": 0.07}, {"member": "O_As–Sn_Ga", "note": "+1 is never the stable charge. DD-r²SCAN's rests on an extended curve.", "HSE06": 0.02, "DD-r²SCAN": 0.01, "HISS": 0.0}, {"member": "O_As–Te_As", "note": "+1 is never the stable charge. Its own record has further notes. HSE06's and DD-r²SCAN's rest on an extended curve.", "DD-r²SCAN": 0.09, "HISS": 0.07}]}]}